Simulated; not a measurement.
{"series": "Crystals of Zn with 2 ligands bound by 1 N and 1 O", "what_changes": "the ligands, or the crystal's form", "about": "These values are gathered from the members' own records, and the series may have further members that aren't given here. A pair of members is compared in the methods that have both. The methods disagree on it if two put it in opposite orders, each by more than any stated margin, and it's otherwise too close to tell if one is within that margin. Signs are counted likewise. A percentage is null where the mean size is within the margin. Agreement between methods doesn't show that they're right.", "quantities": [{"quantity": "the static energy of sublimation, in kJ/mol", "methods_and_checks": ["Plane-wave PAW DFT in VASP 6.6.1, at 520 eV, without spin–orbit coupling. rev-vdW-DF2 relaxed the crystal, with its cell and in its starting symmetry unless a mode at Γ proved clearly unstable, and the free molecule. r²SCAN-D4, r²SCAN+rVV10 and, in all but the dearest crystals, PBE0-D4 are single points on those structures. The compound is taken to stay this crystal and to evaporate whole: melting, other crystal forms, the loss of a ligand and decomposition weren't calculated, so a value doesn't show that it can be sublimed. In a check against measurements, rev-vdW-DF2 met our marks for enthalpies and temperatures, but missed our mark for changes between like compounds. They're mostly halides, carbonyls, cyclopentadienyls and β-diketonates, with no amide or alkoxide. Some vibrations, single points and gases' shapes were redone after its first scores. On 69 measured crystals the enthalpy's mean error was 13% in rev-vdW-DF2, 13% in r²SCAN-D4, 19% in r²SCAN+rVV10 and 11% in PBE0-D4, with biases of +8%, +3%, +17% and +3%. Part of that is the measurements', as two of one compound differ by 13% on average, in the 39 that have several. In rev-vdW-DF2 the change between 92 like pairs was off by 14 kJ/mol (81% of its mean size), with the right sign in 40 of the 53 changes of 10 kJ/mol or more. On 29, the kelvins at which a measured pressure is reached were off by 8%, 12%, 8% and 12%, in that order of methods, and the pressures by a mean 1.0, 1.6, 1.0 and 1.7 powers of ten. For the 16 metal-organics, hypothetical packings included, log10 of the calculated pressure over the measured one averaged +1.2, +1.9, +0.1 and +2.4, and 9 M(acac)3's entropies of sublimation were 12 to 20% too high, which r²SCAN+rVV10's high enthalpies offset. Hypothetical packings were off by 24% in 25 enthalpies and 15% in 6 temperatures, in rev-vdW-DF2. The worst temperature, ZrBr4's, was off by -44%."], "members": [{"member": "Zn(C8H14NO)2 (C8H14NO is CC([O-])=CC(C)=NC(C)C) in Iba2, COD 7015712", "note": "The crystal has no energy in PBE0-D4, whose run failed.", "rev-vdW-DF2": 139.8, "r²SCAN-D4": 128.7, "r²SCAN+rVV10": 146.1}, {"member": "Zn(C8H14NO)2 (C8H14NO is CCCN=C(C)C=C(C)[O-]) in C2, COD 7041044", "rev-vdW-DF2": 146.5, "r²SCAN-D4": 134.6, "r²SCAN+rVV10": 150.8, "PBE0-D4": 128.5}, {"member": "Zn(C9H16NO)2 (C9H16NO is CCCCN=C(C)C=C(C)[O-]) in P-1, COD 7007303", "rev-vdW-DF2": 149.2, "r²SCAN-D4": 134.6, "r²SCAN+rVV10": 153.2, "PBE0-D4": 128.2}, {"member": "Zn(C8H14NO2)2 (C8H14NO2 is CCCN=C(C)C=C([O-])OC) in P-1, COD 2232578", "rev-vdW-DF2": 147.3, "r²SCAN-D4": 134.9, "r²SCAN+rVV10": 155.3, "PBE0-D4": 124.6}, {"member": "Zn(C10H18NO)2 (C10H18NO is CCC(CC)N=C(C)C=C(C)[O-]) in P2_1/c, COD 2208545", "rev-vdW-DF2": 141.3, "r²SCAN-D4": 124.8, "r²SCAN+rVV10": 144.0, "PBE0-D4": 118.4}, {"member": "Zn(C9H16NO2)2 (C9H16NO2 is CCOC([O-])=CC(C)=NC(C)C) in P2_1/c, COD 7007304", "rev-vdW-DF2": 142.4, "r²SCAN-D4": 128.5, "r²SCAN+rVV10": 147.0, "PBE0-D4": 122.2}, {"member": "Zn(C9H16NO2)2 (C9H16NO2 is COCCCN=C(C)C=C(C)[O-]) in P2/c, COD 7041043", "note": "One k-point may be too few for the crystal's vibrations (its gap is 2.9 eV, and their cell has forces of up to 0.06 eV/Å), so the entropy and its lowest modes are less sure. Free Zn(C9H16NO2)2 has 1 mode under 15 cm⁻¹ in size. Unless it's only a group's turning, such a mode swings too far in the harmonic model, and each may overstate the pressure two to four times.", "rev-vdW-DF2": 169.2, "r²SCAN-D4": 158.6, "r²SCAN+rVV10": 183.9, "PBE0-D4": 141.4}], "agreement": {"margin": 2.0, "all methods": {"on_each_member's_sign": {"agree": 7, "disagree": 0}, "on_each_pair's_order": {"agree": 15, "disagree": 2, "too_close_to_tell": 4}}, "r²SCAN-D4 against rev-vdW-DF2": {"on_each_member's_sign": {"agree": 7, "disagree": 0}, "on_each_pair's_order": {"agree": 15, "disagree": 0, "too_close_to_tell": 6}, "mean_difference": -13.0, "mean_absolute_difference_as_percent_of_the_mean_size": 8.8, "mean_absolute_difference_in_changes_between_members_as_percent_of_their_mean_size": 24.5}, "r²SCAN+rVV10 against rev-vdW-DF2": {"on_each_member's_sign": {"agree": 7, "disagree": 0}, "on_each_pair's_order": {"agree": 16, "disagree": 0, "too_close_to_tell": 5}, "mean_difference": 6.37, "mean_absolute_difference_as_percent_of_the_mean_size": 4.3, "mean_absolute_difference_in_changes_between_members_as_percent_of_their_mean_size": 42.2}, "PBE0-D4 against rev-vdW-DF2": {"on_each_member's_sign": {"agree": 6, "disagree": 0}, "on_each_pair's_order": {"agree": 11, "disagree": 0, "too_close_to_tell": 4}, "mean_difference": -22.1, "mean_absolute_difference_as_percent_of_the_mean_size": 14.8, "mean_absolute_difference_in_changes_between_members_as_percent_of_their_mean_size": 36.6}}}, {"quantity": "the temperature at which the crystal's vapour pressure is 133 Pa, in K", "methods_and_checks": ["Plane-wave PAW DFT in VASP 6.6.1, at 520 eV, without spin–orbit coupling. rev-vdW-DF2 relaxed the crystal, with its cell and in its starting symmetry unless a mode at Γ proved clearly unstable, and the free molecule. r²SCAN-D4, r²SCAN+rVV10 and, in all but the dearest crystals, PBE0-D4 are single points on those structures. The compound is taken to stay this crystal and to evaporate whole: melting, other crystal forms, the loss of a ligand and decomposition weren't calculated, so a value doesn't show that it can be sublimed. Every method shares rev-vdW-DF2's harmonic vibrations. The crystal has no thermal expansion or disorder, which overstates the entropy of sublimation and the pressure. The gas is ideal, with one conformer and any mirror image. Above its melting point the real pressure is the liquid's, which is lower. In a check against measurements, rev-vdW-DF2 met our marks for enthalpies and temperatures, but missed our mark for changes between like compounds. They're mostly halides, carbonyls, cyclopentadienyls and β-diketonates, with no amide or alkoxide. Some vibrations, single points and gases' shapes were redone after its first scores. On 69 measured crystals the enthalpy's mean error was 13% in rev-vdW-DF2, 13% in r²SCAN-D4, 19% in r²SCAN+rVV10 and 11% in PBE0-D4, with biases of +8%, +3%, +17% and +3%. Part of that is the measurements', as two of one compound differ by 13% on average, in the 39 that have several. In rev-vdW-DF2 the change between 92 like pairs was off by 14 kJ/mol (81% of its mean size), with the right sign in 40 of the 53 changes of 10 kJ/mol or more. On 29, the kelvins at which a measured pressure is reached were off by 8%, 12%, 8% and 12%, in that order of methods, and the pressures by a mean 1.0, 1.6, 1.0 and 1.7 powers of ten. For the 16 metal-organics, hypothetical packings included, log10 of the calculated pressure over the measured one averaged +1.2, +1.9, +0.1 and +2.4, and 9 M(acac)3's entropies of sublimation were 12 to 20% too high, which r²SCAN+rVV10's high enthalpies offset. Hypothetical packings were off by 24% in 25 enthalpies and 15% in 6 temperatures, in rev-vdW-DF2. The worst temperature, ZrBr4's, was off by -44%."], "members": [{"member": "Zn(C8H14NO)2 (C8H14NO is CC([O-])=CC(C)=NC(C)C) in Iba2, COD 7015712", "note": "The crystal has no energy in PBE0-D4, whose run failed.", "rev-vdW-DF2": 442.0, "r²SCAN-D4": 405.0, "r²SCAN+rVV10": 463.0}, {"member": "Zn(C8H14NO)2 (C8H14NO is CCCN=C(C)C=C(C)[O-]) in C2, COD 7041044", "rev-vdW-DF2": 442.0, "r²SCAN-D4": 405.0, "r²SCAN+rVV10": 456.0, "PBE0-D4": 385.0}, {"member": "Zn(C9H16NO)2 (C9H16NO is CCCCN=C(C)C=C(C)[O-]) in P-1, COD 7007303", "rev-vdW-DF2": 440.0, "r²SCAN-D4": 395.0, "r²SCAN+rVV10": 452.0, "PBE0-D4": 376.0}, {"member": "Zn(C8H14NO2)2 (C8H14NO2 is CCCN=C(C)C=C([O-])OC) in P-1, COD 2232578", "rev-vdW-DF2": 440.0, "r²SCAN-D4": 402.0, "r²SCAN+rVV10": 465.0, "PBE0-D4": 370.0}, {"member": "Zn(C9H16NO2)2 (C9H16NO2 is COCCCN=C(C)C=C(C)[O-]) in P2/c, COD 7041043", "note": "One k-point may be too few for the crystal's vibrations (its gap is 2.9 eV, and their cell has forces of up to 0.06 eV/Å), so the entropy and its lowest modes are less sure. Free Zn(C9H16NO2)2 has 1 mode under 15 cm⁻¹ in size. Unless it's only a group's turning, such a mode swings too far in the harmonic model, and each may overstate the pressure two to four times.", "rev-vdW-DF2": 438.0, "r²SCAN-D4": 409.0, "r²SCAN+rVV10": 477.0, "PBE0-D4": 363.0}], "agreement": {"margin": 5.0, "all methods": {"on_each_member's_sign": {"agree": 5, "disagree": 0}, "on_each_pair's_order": {"agree": 0, "disagree": 5, "too_close_to_tell": 5}}, "r²SCAN-D4 against rev-vdW-DF2": {"on_each_member's_sign": {"agree": 5, "disagree": 0}, "on_each_pair's_order": {"agree": 0, "disagree": 0, "too_close_to_tell": 10}, "mean_difference": -37.2, "mean_absolute_difference_as_percent_of_the_mean_size": 8.4, "mean_absolute_difference_in_changes_between_members_as_percent_of_their_mean_size": null}, "r²SCAN+rVV10 against rev-vdW-DF2": {"on_each_member's_sign": {"agree": 5, "disagree": 0}, "on_each_pair's_order": {"agree": 0, "disagree": 0, "too_close_to_tell": 10}, "mean_difference": 22.2, "mean_absolute_difference_as_percent_of_the_mean_size": 5.0, "mean_absolute_difference_in_changes_between_members_as_percent_of_their_mean_size": null}, "PBE0-D4 against rev-vdW-DF2": {"on_each_member's_sign": {"agree": 4, "disagree": 0}, "on_each_pair's_order": {"agree": 0, "disagree": 0, "too_close_to_tell": 6}, "mean_difference": -66.5, "mean_absolute_difference_as_percent_of_the_mean_size": 15.1, "mean_absolute_difference_in_changes_between_members_as_percent_of_their_mean_size": null}}}]}